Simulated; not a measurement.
{"formula": "MgCd2ZnO4", "space_group": "Imma", "property": "band gap under pressure", "method": {"name": "r²SCAN, from cells of slightly less and more volume with the shape and atoms relaxed, at 0 K", "program": "dft", "known_error": "In our tests of r²SCAN on nine mostly stiff crystals without moments, the gap's dE/d ln V was on average 1.0 eV from the measured one and its dE/dP 7 meV per GPa, though a soft crystal's error per GPa can be many times that."}, "notes": ["The remaining notes are on the crystal's structure and ground state.", "The gap of an oxide of Zn, Cd, In or tetravalent Sn in r²SCAN is often half the real one."], "values": {"gap_slope_with_pressure_meV_per_GPa": 18.0, "gap_slope_with_log_volume_eV": -2.89, "least_direct_gap_slope_with_log_volume_eV": -2.89, "hydrostatic_bulk_modulus_GPa": 161}, "structure": {"cell": {"a": 6.327, "b": 6.345, "c": 8.975}, "sites": [["Mg", "4c", 0.25, 0.25, 0.25], ["Cd", "4a", 0, 0, 0], ["Cd", "4d", 0.25, 0.25, 0.75], ["Zn", "4b", 0, 0, 0.5], ["O", "8h", 0, 0.0206, 0.2577], ["O", "8i", 0.2314, 0.25, 0.4894]], "relaxed_in": "r²SCAN", "starting_structure": "a calculated one from the Alexandria database"}, "ground_state": {"method": "r²SCAN", "program": "dft", "energy_above_hull_meV_per_atom": 77, "band_gap_eV": 0.99, "magnetic_order": "none"}, "notes_on_the_results": {"notes": ["With 2% less and more volume (steps of 0.02 in ln V), and the shape and atoms relaxed, the pressure changes by +3.36 and −3.07 GPa, which is a bulk modulus of 161 GPa. Each 1% of volume changes a by 0.34%, b by 0.32% and c by 0.34%.", "The r²SCAN gap changes by +58 meV when squeezed and by −58 meV when stretched, so dE/d ln V is −2.89 eV and dE/dP is 18.0 meV per GPa.", "The gap stays direct, so the least direct gap has nearly the same slope."]}, "run_times": {"this_property": ["r²SCAN relaxation in a fixed cell, 6 runs (16 atoms, 6×6×6 k-mesh): from 9 s (1 step) to 17 s (4 steps) on 16 vCPUs (AMD EPYC), summing to 71 s.", "r²SCAN single point with band energies (16 atoms, 4×4×4 k-mesh, bands at 55 k-points): 13 s on 4 vCPUs (AMD EPYC).", "r²SCAN single point with band energies, 2 runs (16 atoms, 5×5×5 k-mesh, bands at 55 k-points): 8 to 10 s each on 16 vCPUs (AMD EPYC).", "Together these used 25 vCPU-minutes."]}}